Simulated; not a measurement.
{"formula": "Cr5Si3B", "space_group": "P6_3/mcm", "property": "electric field gradients and quadrupole couplings", "method": {"name": "r²SCAN", "program": "dft", "known_error": "In our tests on 74 crystals, none a known magnet or with a U, 83 quadrupole couplings lay typically 10% from the measured ones, but small ones can be far off, and in four salts with nearly degenerate d orbitals Fe's Mössbauer splittings were mostly 1.6 to 3 times too large."}, "notes": ["The gradients are for atoms at rest. Vzz is the tensor's principal value of largest size. A coupling is the size of eQVzz/h, for the isotope's tabulated quadrupole moment Q (Stone, IAEA, INDC(NDS)-0833, 2021). A site's number counts its element's sites in the structure's order.", "The gradients are those of the magnetic state, whose order, uneven filling of the orbitals or slight distortion can give a site a gradient or an asymmetry that the structure's symmetry forbids. Where it makes a site's atoms differ, the largest is given. An NQR line leaves out the hyperfine field of that order, which would split it.", "The remaining notes are on the crystal's structure and ground state.", "r²SCAN puts the magnetic metals Cr, Fe and Co too low in energy beside many of their compounds, so one that has been made can seem unstable, most of all where that element is among its competing phases.", "r²SCAN can give a metal moments that are too large, or that the real one lacks, and can choose the wrong order."], "caution": "Some of these results are doubtful; see the notes after them.", "structure": {"cell": {"a": 6.981, "c": 4.711}, "sites": [["Cr", "4d", "1/3", "2/3", 0], ["Cr", "6g", 0.2469, 0, 0.25], ["Si", "6g", 0.5985, 0, 0.25], ["B", "2b", 0, 0, 0]], "relaxed_in": "r²SCAN", "starting_structure": "a calculated one from the Materials Project"}, "values": {"sites": {"Cr1": {"Vzz_1e21_V_per_m2": -2.92, "asymmetry": 0.0, "isotope": "53Cr", "quadrupole_coupling_size_MHz": 10.6, "highest_NQR_line_MHz": 5.29}, "Cr2": {"Vzz_1e21_V_per_m2": 2.11, "asymmetry": 0.66, "isotope": "53Cr", "quadrupole_coupling_size_MHz": 7.66, "highest_NQR_line_MHz": 4.1}, "Si": {"Vzz_1e21_V_per_m2": -3.38, "asymmetry": 0.88}, "B": {"Vzz_1e21_V_per_m2": 0.56, "asymmetry": 0.0, "Vzz_axis": "along c", "isotope": "11B", "quadrupole_coupling_size_MHz": 0.546, "highest_NQR_line_MHz": 0.273}}}, "ground_state": {"method": "r²SCAN", "program": "dft", "energy_above_hull_meV_per_atom": 35, "magnetic_order": "ferromagnetic"}, "notes_on_the_results": {"notes": ["By Löwdin's projections, B's p orbital along the axis of Vzz holds 0.76 electrons, and the two across it 0.87 each on average. These counts move charge from anions to cations, so they compare only between sites with like neighbours, and to about 0.03 electron. So small an imbalance says little about the gradient.", "At Cr1, Cr2 and Si, a coarser mesh of k-points may change the gradient by up to a quarter, or by 0.04 × 10²¹ V/m² where it is small.", "Where the asymmetry is near 1, Vzz's sign and axis say little."]}, "run_times": {"this_property": ["r²SCAN single point with electric field gradients, 2 runs (18 atoms, spin-polarised): 48 s (539 k-points) and 64 s (1,134 k-points) on 16 vCPUs (AMD EPYC).", "r²SCAN single point (18 atoms, 539 k-points, spin-polarised): 54 s on 16 vCPUs (AMD EPYC).", "Together these used 44 vCPU-minutes."]}}